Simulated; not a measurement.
{"formula": "Na2CaHf3O8", "space_group": "R3m", "property": "spin–orbit splittings at the band edges", "method": {"name": "r²SCAN with spin–orbit coupling", "program": "dft", "known_error": "In our tests on 11 semiconductors with no atom heavier than tellurium, r²SCAN's split-off energies were typically 5% under the measured ones (in Carrier and Wei, arXiv:cond-mat/0403409), while its gaps are usually too narrow, and its spin splittings have had only one test against measurement (Sakano et al., arXiv:1205.3005)."}, "notes": ["The bands, and so the gap, were made self-consistent with spin–orbit coupling, with no atom moved.", "Coordinates of k are in the reciprocal axes of the conventional cell.", "The remaining notes are on the crystal's structure and ground state.", "The gap in r²SCAN is typically 20 to 30% too narrow, by our tests."], "values": {"r²SCAN_gap_without_the_coupling_eV": 4.67, "r²SCAN_gap_with_the_coupling_eV": 4.67, "valence_top_at": "near k = (0.33, 0.29, 0.04)", "conduction_bottom_at": "Γ", "valence_spin_splitting_meV": 1, "conduction_spin_splitting_meV": 0}, "structure": {"cell": {"a": 6.45, "c": 16.318}, "sites": [["Na", "3a", 0, 0, 0], ["Na", "3a", 0, 0, 0.3793], ["Ca", "3a", 0, 0, 0.6192], ["Hf", "9b", 0.1684, 0.8316, 0.8324], ["O", "3a", 0, 0, 0.2343], ["O", "3a", 0, 0, 0.7641], ["O", "9b", 0.1492, 0.8508, 0.1019], ["O", "9b", 0.1834, 0.8166, 0.5665]], "relaxed_in": "r²SCAN", "starting_structure": "a calculated one from the Alexandria database"}, "ground_state": {"method": "r²SCAN", "program": "dft", "energy_above_hull_meV_per_atom": 92, "magnetic_order": "none"}, "notes_on_the_results": {"notes": ["Without the coupling, the conduction edge at Γ has three levels within 71 meV. With it, the second pair of levels there lies 2.1 meV higher than the first, and the third 74 meV higher. The closest fit to one threefold level has a split-off energy of 3.4 meV. That doesn't count as a value, since unrelated levels can fit so small an energy by chance.", "Without the coupling, the valence edge isn't a threefold level that lies clear of the other bands, so it gets no split-off energy.", "Spins at the valence edge: the band's two branches lie within 1 meV of each other. The edge is a valley away from the k-points at which time reversal makes them meet, so it has no linear coefficient.", "Spins at the conduction edge: the band's two branches lie within 1 meV of each other. At Γ the level is fourfold, or nearly, so no one linear coefficient describes it."]}, "run_times": {"this_property": ["r²SCAN+SOC single point with band energies (14 atoms, 4×4×4 k-mesh, with a search for the band edges over many further k-points): 55 s on 16 vCPUs (Intel Xeon)."]}}